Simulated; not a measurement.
{"formula": "KTaSiO5", "space_group": "C2/c", "property": "band gap", "method": {"name": "HSE06, without phonons or spin–orbit coupling, but for the values that name the coupling", "program": "dft"}, "notes": ["HSE06's band edges were sought on its k-mesh, at points where the ground state's bands lie at or near their edges, and where its own levels pointed to a narrower gap. So a place that symmetry doesn't fix is usually taken from those bands, and is only rough.", "The change that spin–orbit coupling makes to the gap is from HSE06 made self-consistent with it.", "Coordinates of k are in the reciprocal axes of the conventional cell."], "values": {"band_gap_eV": 5.12, "gap_type": "indirect", "valence_top_at": "near k = (0.47, 0, −0.14)", "conduction_bottom_at": "zone-boundary point k = (0.5, 0.5, 0)", "least_direct_gap_eV": 5.18, "least_direct_gap_at": "near k = (0.4, 0.03, −0.02)", "band_gap_with_spin_orbit_eV": 5.07, "least_direct_gap_with_spin_orbit_eV": 5.13}, "structure": {"cell": {"a": 6.93, "b": 9.006, "c": 7.435, "beta": 116.04}, "sites": [["K", "4e", 0, 0.3316, 0.25], ["Ta", "4a", 0, 0, 0], ["Si", "4e", 0, 0.6873, 0.25], ["O", "4e", 0, 0.0584, 0.25], ["O", "8f", 0.0803, 0.2057, 0.6165], ["O", "8f", 0.1973, 0.4225, 0.892]], "relaxed_in": "r²SCAN", "starting_structure": "a calculated one from the Alexandria database"}, "ground_state": {"method": "r²SCAN", "program": "dft", "energy_above_hull_meV_per_atom": 57, "band_gap_eV": 4.03, "band_gap_with_spin_orbit_eV": 3.97, "magnetic_order": "none"}, "notes_on_the_results": {"on_the_method": {"known_error": "In our tests on 35 oxides of early transition metals to which it gave over 4 eV, HSE06's gap was always wider than the measured one, mostly an edge of absorption, by 1.0 eV on average."}}, "run_times": {"this_property": ["HSE06 single point with band energies, 2 runs (16 atoms): 7 s (3×3×3 k-mesh, bands at 3 k-points) and 26 s (30 k-points, bands at 7 k-points) on 16 vCPUs.", "HSE06+SOC single point with band energies (16 atoms, 3×3×3 k-mesh, bands at 3 k-points): 2.6 min on 16 vCPUs (Intel Xeon).", "Together these used 51 vCPU-minutes."]}}